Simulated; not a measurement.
{"formula": "BeSO4", "space_group": "I-4", "property": "relaxed structure and ground state", "method": {"name": "vdW-DF-cx", "program": "VASP 6.6.1", "in_general": "The crystal is relaxed with density functional theory in VASP, a plane-wave PAW code, using vdW-DF-cx, a nonlocal van der Waals functional, with spin. DFT starts from a learned potential's guess (PET-MAD or PET-OMat) where that lies near the starting structure, and from the starting structure too where the guess goes far. A few collinear magnetic orders are tried wherever a moment survives, and the relaxation keeps the starting symmetry unless such an order lowers it. All this is at 0 K, for perfectly ordered crystals, without zero-point energy, spin–orbit coupling or a Hubbard U. VASP gives the energies, forces and stresses, and our own optimiser moves the atoms and the cell, with the stress corrected for the finite cutoff."}, "structure": {"cell": {"a": 4.477, "c": 6.961}, "sites": [["Be", "2a", 0, 0, 0], ["S", "2c", 0, 0.5, 0.25], ["O", "8g", 0.1449, 0.2668, 0.1301]], "relaxed_in": "vdW-DF-cx", "starting_structure": "a measured one from the Crystallography Open Database", "before_relaxation": {"space_group": "I-4", "cell": {"a": 4.49, "c": 6.9}, "sites": [["Be", "2a", 0, 0, 0], ["S", "2c", 0, 0.5, 0.25], ["O", "8g", 0.128, 0.266, 0.12]]}}, "values": {"volume_Å3_per_atom": 11.63, "density_g_per_cm3": 2.5, "formation_energy_eV_per_atom": -1.888, "band_gap_eV": 7.08, "least_direct_gap_eV": 7.34, "magnetic_order": "none"}, "measured": ["Measured at an unlisted temperature: a = 4.490 Å and c = 6.900 Å (Tschermaks Mineralogische und Petrographische Mitteilungen 5, 227, 1955; COD 1528540). The relaxed volume is 0.3% larger. In the measured cell, the relaxed fractional coordinates put every atom within 0.11 Å of its measured place. One Be atom's 4 nearest O in the measured crystal lie at a mean of 1.56 Å, and in the relaxed one the same atoms lie at a mean of 1.63 Å. Either the calculation or the measurement may be at fault, since published coordinates are often much less sure than the cell."], "notes_on_the_results": {"notes": ["Relaxed BeSO₄: space group I-4, 6 atoms in the primitive cell, 11.63 Å³ per atom, 2.50 g/cm³", "Neighbours: Be has 4 O at 1.63 Å [BeO₄ tetrahedron]. S has 4 O at 1.49 Å. O has 1 S at 1.49 Å and 1 Be at 1.63 Å.", "Formation energy: −1.888 eV per atom, from hcp Be (space group P6_3/mmc), orthorhombic S₈ (space group Fddd) and O₂ molecules.", "Magnetism: no moments survive from a start with parallel spins.", "Band gap (vdW-DF-cx): 7.08 eV, indirect, from the zone-boundary point k = (0.5, 0, 0.5) to Γ. The least direct gap is 7.34 eV, at Γ. Here k is in the reciprocal axes of the conventional cell."]}, "run_times": {"this_calculation": ["VASP, vdW-DF-cx single point, 2 runs (6 atoms): 25 s (4×4×4 k-mesh, spin-polarised, light settings) and 26 s (300 k-points) on 16 vCPUs (AMD EPYC).", "The learned potential PET-OMat, finite-difference Hessian to precondition DFT's relaxation (6 atoms): 9 s on 4 vCPUs (AMD EPYC).", "VASP, vdW-DF-cx relaxation (6 atoms, 4×4×4 k-mesh, 4 steps): 77 s on 16 vCPUs (AMD EPYC).", "VASP, vdW-DF-cx single point with band energies (6 atoms, 5×5×5 k-mesh, bands at 169 k-points): 39 s on 16 vCPUs (AMD EPYC).", "Together these used 45 vCPU-minutes."]}}